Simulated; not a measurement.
{"formula": "Cs2Rb3AuP2", "space_group": "P6_3/mmc", "property": "relaxed structure and formation energy", "method": {"name": "r²SCAN+rVV10", "program": "dft"}, "notes": ["A learned potential took the relaxation's first steps, and DFT finished it. No distortion of lower symmetry was looked for, except any that an order of spins or orbitals brings, so the crystal may be unstable against one.", "The values with spin–orbit coupling rest on a further run, with no atom moved. All the others leave it out.", "The hull is built from a list of measured and predicted phases of these elements, in the same method. Most of those were relaxed by a learned potential and then loosely by DFT, which in a few left the potential's cell as it was.", "In our tests the cohesive energies of 22 transition metals missed by 0.4 eV per atom on average, and a compound carries its elements' errors in proportion.", "A label such as Rb1 counts that element's sites, in the structure's order.", "The formation energy is relative to bcc Cs, bcc Rb, fcc Au and black P (measured enthalpies usually start from red P or else from white P, which lies higher).", "Our list of phases has no other structure of this formula, so none was compared."], "caution": "Some of these results are doubtful; see the notes after them.", "values": {"formation_energy_eV_per_atom": -0.471, "energy_above_hull_meV_per_atom": 1, "cohesive_energy_eV_per_atom": 2.34, "band_gap_eV": 0.44, "gap_is_direct": false, "least_direct_gap_eV": 0.71, "density_g_per_cm3": 4.37, "volume_Å3_per_atom": 37.07, "magnetic_order": "none", "formation_energy_with_spin_orbit_eV_per_atom": -0.473, "band_gap_with_spin_orbit_eV": 0.44, "least_direct_gap_with_spin_orbit_eV": 0.63, "dimensions_of_bonding": 3, "is_polar": false, "nearest_neighbours_Å": {"Au–P": 2.39, "Rb–Au": 3.4, "Rb–P": 3.43, "Cs–P": 3.52}, "neighbours": {"Cs": "4 P (1 at 3.52 and 3 at 3.75 Å), 3 Cs at 3.91 Å and 4 Rb at 3.97 Å [CsP₄ tetrahedron, angles 103 to 115°]", "Rb1": "3 Au at 3.40 Å, 6 Rb at 3.90 Å and 2 Cs at 3.97 Å", "Rb2": "3 P at 3.43 Å, 4 Rb (1 at 3.85 and 3 at 3.90 Å) and 3 Au at 3.90 Å", "Au": "2 P at 2.39 Å (180° apart) and 3 Rb at 3.40 Å", "P": "1 Au at 2.39 Å, 3 Rb at 3.43 Å and 4 Cs (1 at 3.52 and 3 at 3.75 Å) [PAuRb₃Cs₄ cube]"}, "lowest_mixture_of_other_formulas": [{"formula": "Cs3Rb2AuP2", "space_group": "R-3m", "share_of_atoms": 0.667, "formation_energy_eV_per_atom": -0.483, "structure_is_by_analogy": true}, {"formula": "Rb5AuP2", "space_group": "P6_3/mmc", "share_of_atoms": 0.333, "formation_energy_eV_per_atom": -0.451, "structure_is_by_analogy": true}], "energy_above_that_mixture_meV_per_atom": 1}, "structure": {"cell": {"a": 5.886, "c": 19.767}, "sites": [["Cs", "4f", "1/3", "2/3", 0.049], ["Rb", "2c", "1/3", "2/3", 0.25], ["Rb", "4e", 0, 0, 0.1527], ["Au", "2d", "1/3", "2/3", 0.75], ["P", "4f", "1/3", "2/3", 0.6292]], "relaxed_in": "r²SCAN+rVV10", "before_relaxation": {"source": "a calculated one, made by putting other elements into a structure from the Materials Project or the Crystallography Open Database and relaxing it with the learned potential PET-OMat", "space_group": "P6_3/mmc", "cell": {"a": 6.008, "c": 20.104}, "sites": [["Cs", "4f", "1/3", "2/3", 0.0485], ["Rb", "2c", "1/3", "2/3", 0.25], ["Rb", "4e", 0, 0, 0.1507], ["Au", "2d", "1/3", "2/3", 0.75], ["P", "4f", "1/3", "2/3", 0.6295]]}}, "notes_on_the_results": {"notes": ["With a gap as narrow as this crystal's, r²SCAN+rVV10 can put the wrong valley lowest, as it does in Ge.", "No moments survive from a start with parallel spins.", "The band gap is indirect, from M to Γ. The least direct gap lies at Γ.", "In r²SCAN+rVV10, a gap as narrow as this crystal's is often half the real one, or less."], "on_the_method": {"known_error": "On compounds with a large volume per atom in our tests, it missed measured formation enthalpies by 0.06 eV per atom and volumes by 1.7% on average. Its competing phases and elements may have used any of our builds. Put on one zero, their energies agreed within 0.13 meV per atom in nine of ten, but about one magnetic run in fifty ended in another state."}}, "run_times": {"relaxation_and_ground_state": ["The learned potential PET-MAD, first guess at the structure, which DFT may not use (16 atoms): 12 s on 4 vCPUs (Intel Xeon).", "r²SCAN+rVV10 single point, 3 runs (16 atoms): from 17 s (50 k-points) to 38 s (96 k-points) on 4 vCPUs (Intel Xeon), summing to 83 s.", "r²SCAN+rVV10 relaxation, 2 runs (16 atoms): 14 s (98 k-points, 2 steps) and 15 s (50 k-points, 6 steps) on 16 vCPUs (Intel Xeon).", "r²SCAN+rVV10 single point with band energies, 3 runs (16 atoms, 54 k-points): from 9 s (bands at 18 k-points) to 23 s (bands at 45 k-points) on 16 vCPUs (Intel Xeon), summing to 45 s.", "r²SCAN+rVV10+SOC single point with band energies (16 atoms, 50 k-points, bands at 9 k-points): 29 s on 16 vCPUs (Intel Xeon).", "Together these used 34 vCPU-minutes."]}}